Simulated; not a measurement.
{"film": "amorphous MgSiO₃", "guest": "Cs", "charge": "+1", "method": "Plane-wave PAW DFT in our DFT code, at Γ, in fixed periodic cells with one added atom of the guest. Many starts were proposed by a learned potential, and r²SCAN found every structure here, with a cutoff of 330 eV, coarse grids and a held total spin. Energies are single points at those structures, with a free spin and the program's search for lower electronic states, in r²SCAN, r²SCAN+rVV10 and PBEsol at 570 eV, and in HSE06 and DD-PBE0 at 510 eV. (The cutoffs are smooth, and the program's warnings quote their upper ends, 10% higher.) Another method may prefer another site, spin or path than r²SCAN's. DD-PBE0 is PBE0 with 1/ε∞ of exact exchange, here 0.4. A full shell with a wide gap was tested for a magnetic state only in r²SCAN. There is no spin–orbit coupling, and no thermal or zero-point term. A cell's highest filled and lowest empty Kohn–Sham levels are given where they lie at the guest, shifted for its images, which can put them outside the gap.", "cells": "The film is modelled by 5 periodic cells, with no surface, which were chosen from 8 for a low energy and a wide gap. They were quenched from the melt, with springs to keep hot anions from pairing: 5 by the learned potential NEP89, under 1 GPa, at a median of about 9 K/ps. The learned potential PET-MAD-S 1.6 then annealed each briefly and kept whichever of 210 or more local disturbances lowered it, and r²SCAN+rVV10 relaxed it to zero stress. This record uses 2 of them.", "check_against_measurements": "This film and charge haven't been checked. In the method's main check, which it missed, singly charged ions' barriers in SiO₂ and As₂Se₃ were about a quarter too low. Six looser comparisons were from 56% too low to 31% too high, and four disputed or doubtful measurements were missed by factors of 2 to 9.", "known_errors": "Cells' barriers scatter by a median 21% of their mean. A missed chain leaves a barrier too high, and a missed site too low. Searched twice as hard from another seed, 11 barriers under 2.8 eV moved by a mean of 7% (37% at worst). Higher ones are usually too high: 11 moved by a mean of 12% (39% at worst), mostly downwards. The RPA, at r²SCAN's structures, differed from 113 full shells' barriers by a mean of 4%, and VASP's r²SCAN from 14 barriers by 1%. In cells four times as large, 9 barriers at charge +1 moved by a mean of 1.4%, and 3 other saddles weren't found again. Real films have rarer and deeper traps, and other defects, than a few small cells do.", "film_alone": {"atoms_in_a_cell": {"Mg": 22, "O": 66, "Si": 22}, "density_g_per_cm3": 2.81, "r²SCAN_permittivity_at_Γ_as_a_median_of_three_cells": {"static": 7.14, "optical": 2.53}, "gap_at_Γ_eV": {"r²SCAN": 4.49, "r²SCAN+rVV10": 4.39, "PBEsol": 3.8, "HSE06": 5.57, "DD-PBE0": 7.84}}, "definitions": "A cell's barrier is the highest top on the lowest chain of hops found that takes the guest from its lowest site to a site at least 10 Å away, and counts from the lowest site. The search, in r²SCAN, pulled the guest from the low sites in many directions, ran elastic bands between some of them, converged the saddles that mattered, and relaxed to both sides of each. The other methods were run only at the first site and r²SCAN's one or two highest tops, so they can miss their own highest. It's that atom's own barrier, with no field and no other defect. The charge is the whole cell's, and the barrier has no correction for its images. The film's strain energy is that of its atoms as they stand, with the guest taken away, over the untouched film. Its lasting change compares the last site with the first, each emptied and relaxed. Two of the film's atoms count as bonded up to 0.33 Å over their covalent radii's sum, unless both are Si, Ge, B or P and they share two or more N, O or C neighbours. A bond is listed as broken or made only if their distance also changes by over 0.5 Å, and a metal's contacts with metals, Si or Ge aren't listed.", "this_charge's_mean_energy_over_the_stablest_at_mid-gap_eV": {"r²SCAN": 0.0, "HSE06": 0.0}, "methods_spread_percent_of_r²SCAN's": 10, "methods_agree_on_the_cells'_order": true, "rates": {"about": "log₁₀ of the rate a second of such a move, from each method's mean barrier, with an assumed prefactor of 10¹³ a second, no field, and the film and the charge unchanged. An error of 0.2 eV is 1.5 powers of ten at 400 °C.", "100 °C": {"r²SCAN": -36.7, "r²SCAN+rVV10": -36.7, "PBEsol": -31.7, "HSE06": -34.4, "DD-PBE0": -34.0, "r²SCAN's_slowest_and_fastest_cells": [-41.4, -31.9]}, "400 °C": {"r²SCAN": -14.6, "r²SCAN+rVV10": -14.6, "PBEsol": -11.8, "HSE06": -13.3, "DD-PBE0": -13.1, "r²SCAN's_slowest_and_fastest_cells": [-17.2, -11.9]}}, "by_cell": {"cell 1": {"search": "8 paths that a learned potential proposed, 325 pulls and 11 bands met 85 sites and 40 converged saddles, in 12,886 force calls, of which the last 4,893 gained little or nothing.", "r²SCAN": {"lowest_site": {"film's_bonds_changed": {"broken": {"Mg–O": 3}, "made": {"Mg–O": 6}}, "neighbours_Å": "O 2.84, O 2.90, O 2.90, O 3.17, O 3.21, O 3.25, O 3.38, O 3.38, O 3.48", "guest's_Bader_charge_e": 0.86, "cell's_moment_μB": 0, "film's_strain_energy_eV": 0.81, "atoms_within_3.6_Å_of_the_guest_xyz": "O -0.92 -0.07 -2.69; O 2.72 0.93 0.34; O -0.92 -1.92 1.97; O -0.66 0.80 3.00; O -1.44 2.41 -1.55; O 1.01 2.95 0.93; Mg 1.13 -1.95 2.40; O 1.76 -0.12 2.88; O 1.53 -2.81 -1.11; Si -1.83 1.30 -2.66; O -3.38 -0.82 0.02; Mg -0.48 3.52 -0.28"}, "highest_top": {"distance_from_the_lowest_site_Å": 8.8, "film's_bonds_changed_since_then": {"broken": {"Mg–O": 10}, "made": {"Mg–O": 7}}, "neighbours_Å": "O 2.73, O 2.90, O 2.90, O 2.93, O 2.94, O 2.96, O 3.07, O 3.12, O 3.27, O 3.36, O 3.46", "guest's_Bader_charge_e": 0.86, "cell's_moment_μB": 0, "film's_strain_energy_eV": 3.6, "atoms_within_3.6_Å_of_the_guest_xyz": "O 2.40 -0.96 0.89; O 1.79 1.90 1.26; O -2.66 -0.59 -0.99; O -1.37 -2.58 0.09; O 0.19 2.87 -0.59; O 2.00 1.32 -1.74; O -1.83 2.06 1.35; O -2.66 -0.59 1.51; Si -2.69 -1.59 0.26; Mg 3.11 0.48 -0.09; Si -2.21 0.83 2.22; O -0.98 0.23 3.11; Si 0.85 2.43 -2.04; O -1.04 -1.44 -2.85; O -0.23 1.66 -2.98; O 1.68 -2.59 -1.56; Si 1.10 3.36 0.67"}, "hops": [{"top_eV": 2.57, "neighbours_at_the_top_Å": "O 2.71, O 2.76, O 2.84, Mg 2.85, O 2.87, O 2.92, O 3.09, O 3.27, O 3.31, O 3.46", "next_site_eV": 0.53, "neighbours_there_Å": "O 2.76, O 2.87, O 2.94, O 2.94, O 2.97, O 3.03, O 3.10, O 3.29, O 3.39", "guest_moves_Å": 4.9, "film's_largest_move_Å": 1.7, "lesser_sites_passed": 2}, {"top_eV": 2.57, "neighbours_at_the_top_Å": "O 2.65, O 2.67, O 2.72, O 2.74, O 2.83, O 2.88, O 2.90, O 3.27, Mg 3.95", "next_site_eV": 1.44, "neighbours_there_Å": "O 2.66, O 2.80, O 2.82, O 2.88, O 2.89, O 3.02, O 3.06, O 3.20", "guest_moves_Å": 3.6, "film's_largest_move_Å": 1.7}, {"top_eV": 1.7, "top_is": "the highest point of a pull or a band, as no saddle converged", "neighbours_at_the_top_Å": "O 2.67, O 2.83, O 2.88, O 2.90, O 2.92, Mg 2.94, O 2.97, O 3.10, O 3.12, O 3.21, O 3.30, O 3.38", "next_site_eV": 1.34, "neighbours_there_Å": "O 2.61, O 2.87, O 2.89, O 2.94, O 2.97, O 3.07, O 3.08, O 3.19, O 3.26, O 3.29, O 3.40, O 3.41", "guest_moves_Å": 1.5, "film's_largest_move_Å": 1.3, "lesser_sites_passed": 1}, {"top_eV": 3.33, "neighbours_at_the_top_Å": "O 2.73, O 2.90, O 2.90, O 2.93, O 2.94, O 2.96, O 3.07, O 3.12, O 3.27, O 3.36, O 3.46", "next_site_eV": 1.42, "neighbours_there_Å": "O 2.82, O 2.82, O 2.87, O 2.92, O 2.93, O 2.97, Mg 3.00, O 3.00, O 3.24, O 3.29, O 3.32, O 3.48", "guest_moves_Å": 0.3, "film's_largest_move_Å": 3.4}, {"top_eV": 3.18, "neighbours_at_the_top_Å": "O 2.61, O 2.66, O 2.70, O 2.78, O 2.87, O 2.88, O 2.91", "next_site_eV": 2.34, "neighbours_there_Å": "O 2.64, O 2.69, O 2.70, O 2.70, O 2.83, Mg 2.94, O 3.03, Mg 3.08, O 3.09, O 3.16, O 3.31", "guest_moves_Å": 3.2, "film's_largest_move_Å": 1.6}], "film's_bonds_changed_at_the_end": {"broken": {"Mg–O": 12}, "made": {"Mg–O": 11}}, "lasting_change_in_the_film_eV": -0.04}}, "cell 2": {"search": "3 paths that a learned potential proposed, 192 pulls and 7 bands met 69 sites and 15 converged saddles, in 8,539 force calls, of which the last 4,629 gained little or nothing.", "r²SCAN": {"lowest_site": {"film's_bonds_changed": {"broken": {"Mg–O": 5}, "made": {"Mg–O": 9}}, "neighbours_Å": "O 2.88, O 2.93, O 3.03, O 3.06, O 3.15, O 3.25, O 3.30, O 3.51, O 3.55, O 3.61", "guest's_Bader_charge_e": 0.87, "cell's_moment_μB": 0, "highest_filled_level": {"over_the_film's_valence_edge_eV": -0.41, "share_on_the_guest": 0.01}, "film's_strain_energy_eV": 0.39, "atoms_within_3.6_Å_of_the_guest_xyz": "O 0.09 -0.48 -2.84; O 0.03 -1.83 2.29; O -1.51 1.06 2.40; O 2.33 -0.52 1.91; O 1.70 1.43 -2.24; O 0.41 3.14 -0.73; O 0.64 2.58 1.94; Si 0.43 1.07 -3.22; Si 1.63 -1.80 2.50; O 1.67 -2.43 -1.91; Mg -1.59 -1.11 2.96; O -3.40 0.83 0.62"}, "highest_top": {"distance_from_the_lowest_site_Å": 5.9, "film's_bonds_changed_since_then": {"broken": {"Mg–O": 14}, "made": {"Mg–O": 9, "Si–O": 1}}, "neighbours_Å": "O 2.56, O 2.65, O 2.70, O 2.82, O 2.83, O 2.91, O 3.12, O 3.65", "guest's_Bader_charge_e": 0.84, "cell's_moment_μB": 0, "film's_strain_energy_eV": 2.85, "atoms_within_3.6_Å_of_the_guest_xyz": "O -0.04 -1.10 2.31; O -1.41 2.25 -0.11; O 0.19 -1.89 -1.92; O 1.03 -2.58 0.49; O -0.11 1.43 -2.44; O 2.32 1.06 -1.39; O 1.72 2.49 0.77; Si 0.12 -3.03 -0.76; Si -0.91 2.58 -1.60; Si 1.51 -2.00 2.02; Mg -0.37 2.89 1.57; Si -0.93 -0.08 3.19; O -1.35 -3.09 -0.07; Si 1.48 1.20 -2.81; O 2.36 -0.64 2.38; Mg -2.96 1.49 1.07; O -2.42 0.20 2.61"}, "hops": [{"top_eV": 0.62, "neighbours_at_the_top_Å": "O 2.64, O 2.81, O 2.98, O 3.09, O 3.28, O 3.35, O 3.60, O 3.67", "next_site_eV": 0.24, "neighbours_there_Å": "O 2.64, O 2.85, O 2.86, O 2.94, O 2.95, O 3.03, O 3.26, O 3.34, O 3.40", "guest_moves_Å": 3.1, "film's_largest_move_Å": 1.1, "lesser_sites_passed": 4}, {"top_eV": 4.03, "neighbours_at_the_top_Å": "O 2.56, O 2.65, O 2.70, O 2.82, O 2.83, O 2.91, O 3.12, O 3.65", "next_site_eV": 1.61, "neighbours_there_Å": "O 2.66, O 2.72, O 2.75, O 2.90, O 2.90, O 3.06, O 3.06, O 3.25, O 3.49", "guest_moves_Å": 5.9, "film's_largest_move_Å": 3.9, "lesser_sites_passed": 5}, {"top_eV": 2.57, "neighbours_at_the_top_Å": "O 2.76, O 2.84, O 2.87, O 2.88, O 3.00, Mg 3.03, O 3.24, O 3.26, O 3.27", "next_site_eV": 0.0, "neighbours_there_Å": "O 2.88, O 2.93, O 3.03, O 3.06, O 3.15, O 3.25, O 3.30, O 3.51, O 3.55, O 3.61", "guest_moves_Å": 2.8, "film's_largest_move_Å": 4.1}], "film's_bonds_changed_at_the_end": "none", "lasting_change_in_the_film_eV": 0.0}}}, "doubts": ["Some of these results are doubtful; see the notes after them."], "notes_on_the_results": {"doubts": ["In the single step over the highest top in cell 1, one of the film's atoms moves 3.4 Å, and the guest only 0.3 Å. That may be what frees the guest, or a lower chain may avoid it."]}, "run_times": ["further relaxations at one charge, in r²SCAN at the searches' cutoff, in our DFT code, 2 runs (111 atoms): 45 to 58 s each on one H100.", "a stretch of the search for hops, in r²SCAN at the searches' cutoff, in our DFT code, 4 runs (111 atoms): 298 to 803 s each on one H100.", "searches for saddles and their ends with a learned potential, and not DFT, 4 runs (111 atoms): 268 to 328 s each on one shared H100.", "saddles from proposed paths, in r²SCAN at the searches' cutoff, in our DFT code, 2 runs (111 atoms): 66 to 216 s each on one H100.", "single points in r²SCAN, with the search for lower states, in our DFT code, 7 runs (110 to 111 atoms): 82 to 348 s each on 8 vCPUs (AMD EPYC 9755).", "single points in r²SCAN, then r²SCAN+rVV10, then PBEsol, with the search for lower states, in our DFT code, 5 runs (111 atoms): 81 to 92 s each on 8 vCPUs (AMD EPYC 9755).", "single points in HSE06, then DD-PBE0, with the search for lower states, in our DFT code, 5 runs (111 atoms): 14 to 26 s each on one H100.", "relaxations of the film with the guest taken out, in r²SCAN at the searches' cutoff, in our DFT code, 2 runs (110 atoms): 233 to 314 s each on 4 vCPUs (AMD EPYC 9755)."]}